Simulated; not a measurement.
{"fragment": "NH3", "formula": "H3N", "covered_by": "acac*, 3 in the cell, or 1.9 a nm²", "abbreviations": {"acac": "acetylacetonate, C5H7O2"}, "face": "Ir(111)", "about": "Part of a network of reactions for the thermal atomic layer deposition of Ir on itself. The slab was cut from the crystal at rev-vdW-DF2's lattice (a = 3.859 Å), and is 11.1 Å thick, with its lowest 67% of atoms held. In rev-vdW-DF2's tests of this slab with Cl, CO and an adatom, a finer k-mesh than the energies' moved an energy of adsorption by up to 0.02 eV (1.0%), a wider cell (where the site was the same) by 0.05 eV (2.3%), and more held layers by 0.06 eV (2.9%), where the percentages are of those energies' mean size.", "method": "Plane-wave PAW DFT in our DFT code. rev-vdW-DF2 made the structures and vibrations, from starts that learned potentials proposed, and r²SCAN+rVV10, optB88-vdW and RPBE are single points on those structures. optB88-vdW is close kin to rev-vdW-DF2, so their agreement shows little. RPBE has no dispersion, so it binds large fragments too weakly, to the slab and to each other. A star marks what is adsorbed. Energies are electronic, with no zero-point energy unless they say so. PET-MAD ran with D3 dispersion. The slab is Ir150, with its lowest 100 atoms held, in a cell of 1.61 nm² by 30 Å, with a dipole correction. Its k-mesh is 2×2 shifted for structures and 3×3 shifted for energies, which are extrapolated from a Gaussian smearing of 0.2 eV. Each energy had a search for lower electronic states. rev-vdW-DF2's also tested for a magnet, and the other methods have spin only where it found one. In a bond or a structure the slab's atoms are marked (s) and the layer's (l), and z is from the slab's highest atom under the layer alone. Atoms count as bonded within 1.22 times the sum of their covalent radii plus 0.1 Å, and hollows of different stacking aren't told apart. Wavenumbers are with the slab held still, so by the reduced mass the stretch of a bond to one of its atoms is too low, by up to about half where that atom is much the lighter. The layer is held still too, so the stretch of a heavy atom's bond to one of its light atoms can be several times too low. The layer's copies are spectators, and whatever the equation names is added to them. Every structure has that same count, which stay whole on the slab but are arranged anew, and its energy is taken against the layer alone, as its own search arranged it, which needn't be the lowest way. What is added can squeeze the spectators into the rest of a small cell, which can cost more than on a wide face at this coverage. Only a metal atom that is added, bare or in a complex, may bond to spectators, and not if one of its ligands is their like. Any other bond to one counts as another species, and so as another step. Whether such a layer would form, or last at a process's temperature, isn't tested here.", "the_layer_alone_in_rev-vdW-DF2": {"copies_by_their_bonds": {"C to 1 Ir (×2); O to 1 Ir (×2)": 3}}, "known_errors": ["Against 9 binding energies of H, O and small molecules on Ru, Rh and Ir, derived from measurements, the mean absolute error was 0.33 eV (29% of the mean size) in rev-vdW-DF2, 0.49 (43%) in r²SCAN+rVV10, 0.33 (29%) in optB88-vdW and 0.29 (25%) in RPBE. In rev-vdW-DF2, all of them were too strong. RPBE's error is mostly that of NH₃ and two alkanes, which it binds too weakly or not at all. In rev-vdW-DF2, 7 differences between them of over 0.2 eV (0.61 on average) were 25% off, and 100% had the right sign. So rev-vdW-DF2 missed our pass mark (0.2 eV and 25%, with differences under 50% off and 85% right in sign). Trends between faces are barely tested. No measured case had a halogen, a precursor or a large ligand, or was on Mo or a compound.", "That check is of clean faces. Among spectators only two values were checked, water's binding among O on Ru and CO's barrier to burning among O on Rh (with 0.44 of a layer, against the measured 0.5), and the mean absolute error was 0.18 eV (20% of the mean size) in rev-vdW-DF2, 0.33 (37%) in r²SCAN+rVV10, 0.18 (21%) in optB88-vdW and 0.27 (30%) in RPBE. These are too few for a pass.", "A lower arrangement may exist. A fragment that is no step's reactant has seldom had such a start.", "Of 161 random states and tops on covered faces, a search twice as long from another seed found one lower by over 0.1 eV for 29 (18%), by 1.12 eV at most, and only a higher one for 25. It found one for 1 of the 2 that had none.", "In 14 random cases with no spin in the narrower cells, VASP's r²SCAN+rVV10 gave the saddles' heights over their two ends within 0.008 eV of this program's on average (1.0% of their mean size), and 0.04 eV at worst."], "search": "The learned potential PET-MAD relaxed 56 starts, and then 32 changes to the lowest. Another learned potential relaxed the lowest again. DFT relaxed 3 of the proposed structures.", "reaction": "NH3(g) → NH3*", "its_energy_eV": {"covered": {"rev-vdW-DF2": -1.4, "r²SCAN+rVV10": -1.6, "optB88-vdW": -1.4, "RPBE": -0.59, "range": "1.01 eV, 81% of their mean size (0.20 eV without RPBE)", "signs": "agree"}, "clean": {"rev-vdW-DF2": -1.3, "r²SCAN+rVV10": -1.48, "optB88-vdW": -1.28, "RPBE": -0.74}}, "rise_from_the_clean_face_eV": {"rev-vdW-DF2": -0.1, "r²SCAN+rVV10": -0.13, "optB88-vdW": -0.12, "RPBE": 0.15, "range": "0.28 eV, 224% of their mean size (0.03 eV without RPBE)", "signs": "differ, but only by RPBE's"}, "in_rev-vdW-DF2": {"bonded": "N to 1 Ir", "bonded_on_the_clean_face": "N to 1 Ir", "bonds_to_the_slab_Å": {"N1–Ir(s)": [2.14]}, "own_bonds_Å": {"N1–H2": 1.04, "N1–H3": 1.02, "N1–H4": 1.02}, "bader_charge_e": 0.23, "bader_charges_e": {"N1": -1.0, "H2": 0.44, "H3": 0.39, "H4": 0.41}, "work_function_eV": {"the_layer_alone": 4.07, "with_it": 3.79}, "wavenumbers_cm-1": "176 217 250 412 753 802 1203 1545 1597 3163 3365 3442", "to_the_nearest_spectators_Å": ["H2–O(l) 1.91", "H4–O(l) 2.13", "H4–H(l) 2.87"], "structure_Å": "N1 0.00 0.00 2.09; H2 -0.78 0.63 2.34; H3 -0.18 -0.95 2.44; H4 0.87 0.38 2.49; Ir(s) 0.13 -0.01 -0.04; O(l) -1.75 2.22 1.90; O(l) 1.41 2.39 2.05; H(l) 3.01 -1.50 2.87"}, "notes": ["Some of the clean face's values are from a cell of another width."], "run_times": ["a search for a fragment's layers with the learned potential PET-MAD (276 atoms): 7,503 s on 16 vCPUs (AMD EPYC).", "anneals by molecular dynamics, and relaxations with a learned potential, and not DFT (192 atoms): 112 s on one shared H100.", "relaxations with a learned potential, and not DFT, 2 runs (192 to 196 atoms): 2 to 3 s each on one shared H100.", "rev-vdW-DF2 relaxation of a slab in our DFT code, 7 runs (192 to 196 atoms): 445 to 1,123 s each on 16 vCPUs (AMD EPYC).", "a run of our DFT code that needed more memory, 3 runs (192 to 196 atoms): 279 to 344 s each on 16 vCPUs (AMD EPYC).", "rev-vdW-DF2 single point on a slab in our DFT code, with a search for lower electronic states, 3 runs (192 to 196 atoms): 755 to 841 s each on 32 vCPUs (AMD EPYC).", "a search for a fragment's poses with the learned potential PET-MAD (154 atoms): 183 s on 16 vCPUs (AMD EPYC).", "a search for a fragment's poses among spectators with the learned potential PET-MAD (196 atoms): 547 s on 16 vCPUs (AMD EPYC).", "r²SCAN+rVV10 single point on a slab in our DFT code, with a search for lower electronic states, 2 runs (192 to 196 atoms): 957 to 994 s each on 16 vCPUs (AMD EPYC).", "optB88-vdW single point on a slab in our DFT code, with a search for lower electronic states, 2 runs (192 to 196 atoms): 201 to 366 s each on 16 vCPUs (AMD EPYC).", "RPBE single point on a slab in our DFT code, with a search for lower electronic states, 2 runs (192 to 196 atoms): 265 to 283 s each on 16 vCPUs (AMD EPYC).", "rev-vdW-DF2 single point on a slab in our DFT code, with a search for lower electronic states (192 atoms): 160 s on 16 vCPUs (AMD EPYC).", "rev-vdW-DF2 force constants of an adsorbate by finite differences in our DFT code (196 atoms): 2,406 s on 16 vCPUs (AMD EPYC)."]}